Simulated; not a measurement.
{"film": "amorphous In–Ga–Zn oxide (In:Ga:Zn = 1:3:6)", "defect": "an oxygen vacancy", "method": "Plane-wave PAW DFT in VASP 6.6.1, with the potentials In_d, Ga_d_GW, Zn, O and H, at 450 eV, in a periodic amorphous cell of about 72 metal atoms, made self-consistent at the one k-point (¼, ¼, ¼). Each run begins with a rough one in PBEsol, which in a charged cell gives a BRMIX warning, as it starts from neutral atoms. Every run is a single point at a structure that r²SCAN relaxed in our DFT code, in a cell that a learned potential had quenched. A defect's structure is a minimum from a search about one site. It needn't be the lowest there, nor its charge the stable one. The cell has one defect for about 100 O, and a uniform background cancels any charge. Its O are matched to the perfect film's by the least movement, which also names any vacant site, and a distance from the defect is from the nearest of that site and its H. r²SCAN and LAK are meta-GGAs, and HSE06 is a screened hybrid. A quadrupole coupling, as NMR sees it, is C_Q = eQV_zz/h, where V_zz is the largest principal value in size of the electric field gradient at the nucleus, with the atoms at rest and no spin. η is that tensor's asymmetry, from 0 to 1, and near 1 the sign of C_Q means little. Q is 2.85783 for ²H, −25.58 for ¹⁷O, 772 for ¹¹⁵In, 107 for ⁷¹Ga and 122 for ⁶⁷Zn, in mb (Pyykkö, Mol. Phys. 116, 1328, 2018), the last good to 8%. The cores are frozen, so their polarisation is left out. The atoms described are any H, any hydroxyl's O, the nearest metal to any H on metal and, where electrons are trapped, the nearby metal or pair of metals whose spheres gain most s electrons in r²SCAN. Beside an H, those must also match the metals that hold the electrons in our DFT code. If that leaves no O or no metal, the most changed one is added, which is that within 4 Å whose 1s level the defect moves most, up or down. In, Ga and Zn count as bonded to O within 2.65, 2.35 and 2.5 Å, and to H within 2.45, 2.2 and 2.25, and H to O within 1.3.", "film's_making": "The film is modelled by 8 cubic, periodic and stoichiometric cells of 154 atoms, with no surface and no hydrogen of their own. A learned potential cooled each from a melt, at 10 K/ps from 1,900 to 700 K, at no pressure. r²SCAN relaxed the cells to zero pressure, though a cube keeps a shear stress of about 1 GPa, and aged them: it put a vacancy (neutral, and +2) or a proton at each O, or a hydride beside each metal atom, relaxed, undid that and relaxed again, and kept any form that was over 0.04 eV lower with no O–O or metal–metal bond. A wider search can still find lower ones. A sputtered or ALD film isn't made so, and its structure may differ.", "known_errors": "Against PySCF's r²SCAN with all electrons in 11 small molecules, the gradients at In, Ga and Zn were on average 10 to 12% too small with the usual potentials, and 2 to 4% with semicore ones, which free the next s and p shells. With either they were about 4% too small at O, and 3% too large at H. In four cells of amorphous InGaZnO₄, semicore potentials raised In's by 10%, Ga's by 9% and Zn's by 4%. No value here is corrected for that. In five defects' cells with the usual potentials, a cutoff of 600 eV or four k-points moved an element's in r²SCAN by under 1% on average. No larger cell was tried, and no second code has repeated a film.", "lab_check": "Against seven measured couplings of Zn, Ga and O in crystalline oxides and hydroxides, r²SCAN's median miss was 20%, which misses our bar of 15%, LAK's 20% and HSE06's 18%. r²SCAN's were 20 to 26% too small at three Ga, 43% at the one Zn, and up to 17% too large at three O. With semicore potentials, which we tried afterwards, its median miss was 18%. We found none at In or H, or in a film.", "series": "Quadrupole couplings: oxygen vacancies in amorphous In–Ga–Zn oxide (In:Ga:Zn = 1:3:6)", "cell": {"name": "cell 1, site 138", "atoms_with_no_defect": "In7 Ga21 Zn42 O84", "side_Å": 12.53, "film's_density_g/cm³": 5.44}, "charge": "+2", "metals_about_the_vacant_site_in_the_perfect_film": "Ga2Zn2", "atoms_within_4_Å_of_the_defect_or_described_below,_by_their_numbers_in_this_cell,_xyz_in_Å": "the vacant site: 0.00 0.00 0.00; Zn 69: -1.02 1.10 -1.84; Ga 15: 1.84 0.01 -1.56; Zn 50: -0.57 -2.24 1.06; O 134: -0.37 -0.77 2.63; O 126: 0.79 1.09 -2.50; O 108: 2.87 0.60 -0.27; O 84: -1.90 1.59 1.73; Ga 25: -0.47 1.04 2.81; O 123: -0.65 -2.87 -0.73; Zn 42: 2.47 1.22 1.51; O 147: -2.02 -0.37 -2.39; O 74: 0.98 1.98 2.34; O 86: 1.85 -1.68 -2.04; Zn 63: -3.06 -0.01 1.18; O 145: -1.75 2.63 -1.17; O 130: -2.47 -1.88 1.39; Zn 39: -1.43 -2.25 -2.36; Zn 34: 1.42 -1.47 3.09; O 79: 1.06 -3.02 1.96; Zn 66: -1.86 3.24 0.63", "about_this_form": ["A wider search in r²SCAN has since found a lower form at this site and charge."], "nuclei": [{"nucleus": "¹⁷O of atom 86", "is": "the most changed O within 4 Å", "neighbours_(and_how_many_O_each_metal_has)": "Ga at 1.76 Å (3 O), In at 2.08 Å (5 O), Zn at 2.11 Å (4 O)", "from_the_defect_Å": 3.23, "in_the_perfect_film": "Ga at 1.82 Å (4 O), In at 2.03 Å (5 O), Zn at 2.16 Å (5 O)", "moved_from_there_Å": 0.32, "in_the_perfect_film_in_r²SCAN": {"C_Q_MHz": 4.23, "η": 0.82}, "C_Q_MHz": {"r²SCAN": 4.38, "LAK": 4.1, "HSE06": 4.56}, "η": {"r²SCAN": 0.72, "LAK": 0.72, "HSE06": 0.75}}, {"nucleus": "⁷¹Ga of atom 15", "is": "the most changed metal within 4 Å", "neighbours": "O at 1.75, 1.76 and 1.77 Å; nearest metal Zn at 3.01 Å", "from_the_defect_Å": 2.41, "in_the_perfect_film": "O at 1.79, 1.82, 1.86 and 1.89 Å; nearest metal Zn at 2.77 Å", "moved_from_there_Å": 0.55, "in_the_perfect_film_in_r²SCAN": {"C_Q_MHz": 16.2, "η": 0.79}, "C_Q_MHz": {"r²SCAN": 66.4, "LAK": 66.3, "HSE06": 69.3}, "η": {"r²SCAN": 0.08, "LAK": 0.08, "HSE06": 0.08}}], "other_atoms_within_4_Å": {"columns": "the atom (and its neighbours), its distance from the defect in Å, C_Q in MHz in the perfect film in r²SCAN, the same here in r²SCAN, LAK and HSE06, and η here in r²SCAN", "rows": ["Zn 69 (3 O, was 4 O) 2.38 27.2 61.5 62.2 62.0 0.30", "Zn 50 (4 O, was 5 O) 2.55 -14.0 42.8 43.6 43.3 0.06", "O 134 (GaZn3) 2.76 3.76 -2.98 -2.79 -3.11 0.92", "O 126 (GaZn2, was GaZn3) 2.84 -3.15 6.32 5.98 6.48 0.32", "O 108 (GaZn2) 2.94 4.76 5.74 5.38 5.91 0.33", "O 84 (GaZn3) 3.02 -1.34 -3.00 -2.89 -3.12 0.86", "Ga 25 (4 O) 3.03 16.3 20.1 20.2 21.0 0.67", "O 123 (Zn3) 3.04 3.58 5.04 4.66 5.22 0.13", "Zn 42 (4 O) 3.14 -17.0 -23.9 -24.1 -25.3 0.68", "O 147 (GaZn2) 3.15 5.36 6.02 5.64 6.21 0.28", "O 74 (GaZn2) 3.22 4.50 4.92 4.59 5.09 0.58", "Zn 63 (4 O) 3.28 24.7 24.9 25.5 25.5 0.69", "O 145 (Zn3) 3.37 4.51 5.02 4.66 5.21 0.56", "O 130 (InZn3) 3.40 -2.29 2.62 2.46 2.76 0.77", "Zn 39 (4 O) 3.56 21.8 20.6 21.0 21.2 0.95", "Zn 34 (4 O) 3.71 -12.5 -12.3 -12.3 -12.7 0.59", "O 79 (Zn4) 3.75 3.15 2.33 2.20 2.44 0.71", "Zn 66 (4 O) 3.78 23.8 26.2 26.7 26.6 0.39"]}, "run_times": ["r²SCAN ground state, with core levels and field gradients, in VASP, 2 runs (153 to 154 atoms): 403 to 414 s each on 16 vCPUs (AMD EPYC, Intel Xeon).", "LAK ground state, with core levels and field gradients, in VASP (153 atoms): 427 s on 16 vCPUs (Intel Xeon).", "HSE06 ground state, with core levels and field gradients, in VASP (153 atoms): 3,384 s on 16 vCPUs (AMD EPYC)."]}